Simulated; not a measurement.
{"formula": "Ca4Al6WO16", "space_group": "I-43m", "property": "relaxed structure and ground state", "method": {"name": "revPBE+D3", "program": "dft", "in_general": "The crystal is relaxed with density functional theory in a plane-wave PAW code, using revPBE+D3, with spin. That is revPBE, a GGA functional, with the D3(BJ) correction for dispersion forces. DFT starts from a learned potential's guess (PET-MAD or PET-OMat) where that lies near the starting structure, and from the starting structure too where the guess goes far. A few collinear magnetic orders are tried wherever a moment survives, and the relaxation keeps the starting symmetry unless such an order lowers it. All this is at 0 K, for perfectly ordered crystals, without zero-point energy, spin–orbit coupling or a Hubbard U."}, "caution": "Some of these results are doubtful; see the notes after them.", "values": {"volume_Å3_per_atom": 15.33, "density_g_per_cm3": 3.06, "formation_energy_eV_per_atom": -2.856, "band_gap_eV": 4.35, "least_direct_gap_eV": 4.35, "magnetic_order": "none"}, "structure": {"cell": {"a": 9.389}, "sites": [["Ca", "8c", 0.2517, 0.2517, 0.2517], ["Al", "12d", 0.25, 0.5, 0], ["W", "2a", 0, 0, 0], ["O", "8c", 0.11, 0.11, 0.11], ["O", "24g", 0.152, 0.152, 0.5485]], "relaxed_in": "revPBE+D3", "starting_structure": "a calculated one from the Materials Project", "before_relaxation": {"space_group": "I-43m", "cell": {"a": 9.46}, "sites": [["Ca", "8c", 0.249, 0.249, 0.249], ["Al", "12d", 0.25, 0.5, 0], ["W", "2a", 0, 0, 0], ["O", "8c", 0.1104, 0.1104, 0.1104], ["O", "24g", 0.1534, 0.1534, 0.5437]]}}, "notes_on_the_results": {"notes": ["Relaxed Ca₄Al₆WO₁₆: space group I-43m, 27 atoms in the primitive cell, 15.33 Å³ per atom, 3.06 g/cm³", "Neighbours: Ca has 7 O (4 at 2.30 and 3 at 3.09 Å). Al has 4 O at 1.76 Å [AlO₄ tetrahedron, angles 106 to 117°]. W has 4 O at 1.79 Å [WO₄ tetrahedron]. O1 has 1 W at 1.79 Å and 1 Ca at 2.30 Å. O2 has 2 Al at 1.76 Å (142° apart) and 2 Ca at 2.30 and 3.09 Å. The shortest Al–Al distance is 3.32 Å and Ca–Al 3.32 Å.", "Formation energy: −2.856 eV per atom, from fcc Ca (space group Fm-3m), fcc Al (space group Fm-3m), bcc W (space group Im-3m) and O₂ molecules.", "D3's coefficients for W aren't steady in this crystal. As its lengths go from 85% to 102%, their change moves D3's energy by 13.5 meV per atom, by the program s-dftd3. In our tests of HSE06+D3, crystals in which it moved by over 8 meV per atom typically came out 2% larger in volume than in r²SCAN+rVV10, and others 3% smaller. So this cell and its energy may be false.", "Magnetism: no moments survive from a start with parallel spins.", "Band gap (revPBE+D3): 4.35 eV, direct, at Γ."], "on_the_method": {"caveats": ["D3's coefficients for W aren't steady in this crystal. As its lengths go from 85% to 102%, their change moves D3's energy by 13.5 meV per atom, by the program s-dftd3. In our tests of HSE06+D3, crystals in which it moved by over 8 meV per atom typically came out 2% larger in volume than in r²SCAN+rVV10, and others 3% smaller. So this cell and its energy may be false.", "D3's coefficients change steeply with this crystal's size, which may have given it a false cell, energy, modulus or magnetic order."]}}, "run_times": {"this_calculation": ["The learned potential PET-MAD, first guess at the structure, which DFT may not use (27 atoms): 17 s on 4 vCPUs (AMD EPYC).", "revPBE+D3 single point, 2 runs (27 atoms): 13 s (5×5×5 k-mesh) and 22 s (3×3×3 k-mesh, spin-polarised) on 4 vCPUs (AMD EPYC).", "revPBE+D3 relaxation (27 atoms, 3×3×3 k-mesh, 6 steps): 17 s on 4 vCPUs (AMD EPYC).", "revPBE+D3 single point with band energies, 2 runs (27 atoms, 3×3×3 k-mesh): 10 s (bands at 2 k-points) and 30 s (bands at 22 k-points) on 4 vCPUs (AMD EPYC).", "s-dftd3, D3 dispersion energies at several volumes (27 atoms): 1 s on 4 vCPUs (AMD EPYC).", "Together these used 7.3 vCPU-minutes."]}}